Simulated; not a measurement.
{"formula": "LiAc2RhO6", "space_group": "C2/m", "property": "plasma frequency and Fermi velocity", "method": {"name": "r²SCAN", "program": "The DFT code and BoltzTraP2 26.3.1", "known_error": "In our tests on 28 metals, its plasma frequencies missed the measured ones by 13% in the median and were mostly too high, most of all in the magnets Fe and FeSn, at 1.7 and 2.6 times the measured."}, "notes": ["BoltzTraP2 interpolated the bands from 9265 irreducible k-points. The sums over the Fermi surface are at 300 K, without spin–orbit coupling. The plasma frequency is Drude's, unscreened. All electrons are taken to have one mean free path λ, which isn't calculated. Correlations that make electrons heavier are left out.", "These are the figures of the magnetic order that is given, and can change much with that order.", "The remaining notes are on the crystal's structure and ground state.", "Without a U, r²SCAN can turn an insulating oxide or halide with moments into a metal.", "The magnetic orders were compared without spin–orbit coupling, which is strong on Rh, and can change which is lowest.", "r²SCAN can give a metal moments that are too large, or that the real one lacks, and can choose the wrong order."], "values": {"plasma_frequency_eV": 1.18, "rms_fermi_velocity_1e5_m_per_s": 1.48, "resistivity_times_mean_free_path_1e-16_ohm_m2": 57.7, "lowest_plasma_frequency_eV": 0.94, "highest_plasma_frequency_eV": 1.36, "resistivity_times_mean_free_path_along_best_axis_1e-16_ohm_m2": 45.2, "resistivity_times_mean_free_path_along_worst_axis_1e-16_ohm_m2": 80.1, "spin_polarisation_of_current_percent": -100}, "structure": {"cell": {"a": 9.715, "b": 5.574, "c": 5.667, "beta": 125.56}, "sites": [["Li", "2a", 0, 0, 0], ["Rh", "2d", 0, 0.5, 0.5], ["Ac", "4i", 0.2504, 0, 0.7492], ["O", "4i", 0.2564, 0, 0.2051], ["O", "8j", 0.0266, 0.2553, 0.2839]], "relaxed_in": "r²SCAN", "starting_structure": "a calculated one from the Alexandria database"}, "ground_state": {"method": "r²SCAN", "program": "dft", "energy_above_hull_meV_per_atom": 0, "magnetic_order": "ferromagnetic"}, "notes_on_the_results": {"notes": ["The plasma frequency is 1.36 eV along b, 1.19 at 9° from c and 0.94 at 9° from the normal to the bc plane, with a root mean square of 1.18.", "The resistivity times λ is 45.2 × 10⁻¹⁶ Ω m² along b, 57.5 at 3° from c and 80.1 at 3° from the normal to the bc plane, with a harmonic mean of 57.7.", "The mean plasma frequency is 0.00 eV for the majority spin and 1.18 eV for the minority spin, which add in squares. In these sums the two spins have 0.00 and 0.30 states per eV and atom. With one relaxation time, the current's spin polarisation is 100%, in favour of the minority spin.", "The remaining notes are on the crystal's structure and ground state.", "The crystal's relaxation began in space group P2_1/c with 20 atoms in the primitive cell, and ended within 0.03 Å of the higher symmetry of space group C2/m."]}, "run_times": {"this_property": ["r²SCAN single point with band energies, 21 runs (10 atoms, 9×9×9 k-mesh, spin-polarised): from 33 s (bands at 164 k-points) to 2.5 min (bands at 1,029 k-points) on 16 vCPUs, summing to 26 min.", "BoltzTraP2, band interpolation and Boltzmann transport, 3 runs (10 atoms, 4 bands): from 4 s (164 irreducible k-points) to 8 s (1,233 irreducible k-points) on 4 vCPUs (Intel Xeon), summing to 16 s.", "BoltzTraP2, band interpolation and Boltzmann transport, 2 runs (10 atoms, 4 bands): 18 s (3,180 irreducible k-points) and 3.7 min (9,265 irreducible k-points) on 32 vCPUs.", "Together these used 8.9 vCPU-hours."]}}